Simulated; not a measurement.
{"formula": "C22H16F6N4O8S2U", "space_group": "P-1", "property": "effective masses", "method": {"name": "r²SCAN+rVV10 without spin–orbit coupling or phonons, as the bare bands' conductivity masses, averaged over each edge's carriers at 300 K", "program": "The DFT code and BoltzTraP2 26.3.1"}, "notes": ["A carrier's mass is the harmonic mean over directions.", "The distance to the next band is the least at one k-point, among the states within 0.1 eV of the edge.", "A density-of-states mass gives the effective density of states at 300 K, and can lie under the conductivity mass where a band isn't parabolic.", "Values are capped at 50 mₑ. A heavier mass is only rough, and the interpolation's noise can make it far too light.", "In reality an actinide's 5f bands are much changed by spin–orbit coupling and by correlation, which are left out, so the figures for any edge that is made of them are only a rough guide.", "Coordinates of k are in the reciprocal axes of the conventional cell.", "The remaining notes are on the crystal's structure and ground state.", "In a crystal of molecules, the gap in r²SCAN+rVV10 was typically 35 to 45% narrower than by G₀W₀ in our tests.", "With spin–orbit coupling a gap in r²SCAN+rVV10 is usually too narrow, so it needn't be nearer the real one than the gap without."], "caution": "Some of these results are doubtful; see the notes after them.", "values": {"electron_mass_mₑ": "over 50", "electron_masses_by_direction_mₑ": {"at 3° from [110]": "over 50", "at 25° from [1−10]": "over 50", "at 2° from the normal to the ab plane": "over 50"}, "electron_density_of_states_mass_mₑ": 25, "effective_density_of_conduction_states_at_300_K_per_cm3": 3.2e+21, "conduction_bottom_at": "Γ", "distance_to_the_next_conduction_band_eV": 0.05, "hole_mass_mₑ": 3.8, "hole_masses_by_direction_mₑ": {"at 3° from a": 1.4, "at 8° from [011]": 17, "at 10° from [01−1]": "over 50"}, "hole_density_of_states_mass_mₑ": 5.2, "effective_density_of_valence_states_at_300_K_per_cm3": 3e+20, "valence_top_at": "zone-boundary point k = (0, 0, 0.5)", "distance_to_the_next_valence_band_eV": 0.23}, "structure": {"cell": {"a": 5.944, "b": 9.673, "c": 11.379, "alpha": 101.45, "beta": 93.16, "gamma": 101.38}, "sites": [["N", "2i", 0.1207, 0.9003, 0.1843], ["N", "2i", 0.2727, 0.2266, 0.9507], ["H", "2i", 0.0622, 0.3323, 0.6401], ["H", "2i", 0.1789, 0.6004, 0.9634], ["H", "2i", 0.2342, 0.5206, 0.1598], ["H", "2i", 0.3169, 0.784, 0.4715], ["H", "2i", 0.3872, 0.3894, 0.7192], ["H", "2i", 0.4417, 0.0364, 0.2024], ["H", "2i", 0.4172, 0.0307, 0.6141], ["H", "2i", 0.5049, 0.7566, 0.8992], ["U", "1a", 0, 0, 0], ["C", "2i", 0.0185, 0.2028, 0.7741], ["C", "2i", 0.0491, 0.753, 0.3293], ["C", "2i", 0.2425, 0.2658, 0.8445], ["C", "2i", 0.2471, 0.3436, 0.3925], ["C", "2i", 0.2642, 0.8163, 0.3903], ["C", "2i", 0.3316, 0.9572, 0.2409], ["C", "2i", 0.34, 0.6345, 0.0206], ["C", "2i", 0.3719, 0.5913, 0.1282], ["C", "2i", 0.4101, 0.9191, 0.3443], ["C", "2i", 0.4161, 0.3586, 0.804], ["C", "2i", 0.4768, 0.2762, 0.0159], ["O", "2i", 0.0614, 0.6108, 0.7596], ["O", "2i", 0.135, 0.1905, 0.1799], ["O", "2i", 0.1576, 0.8295, 0.6768], ["O", "2i", 0.2586, 0.945, 0.9631], ["S", "2i", 0.0083, 0.2655, 0.272], ["F", "2i", 0.1858, 0.4427, 0.4771], ["F", "2i", 0.3038, 0.2415, 0.4452], ["F", "2i", 0.4337, 0.4071, 0.3478]], "relaxed_in": "r²SCAN+rVV10", "starting_structure": "a measured one from the Crystallography Open Database"}, "ground_state": {"method": "r²SCAN+rVV10", "program": "dft", "energy_above_hull_meV_per_atom": 299, "magnetic_order": "none"}, "notes_on_the_results": {"notes": ["The conduction band comes within 0.02 eV of its bottom at the zone-boundary point k = (0, 0, 0.5) too.", "Electrons, whose edge lies at Γ: 420 mₑ at 3° from [110], 4300 at 25° from [1−10] and 13000 at 2° from the normal to the ab plane, with a harmonic mean of 1100. Their band comes within 0.02 eV of that edge at the zone-boundary point k = (0, 0, 0.5), where the gap counts as direct. Their density-of-states mass, with all bands and valleys, is 25.2 mₑ. At the edge's own wavevector, the next band lies 0.06 eV higher. Among the states within 0.1 eV of the edge, that vertical distance falls to about 0.05 eV.", "Holes, whose edge lies at the zone-boundary point k = (0, 0, 0.5): 1.36 mₑ at 3° from a, 17.2 at 8° from [011] and 470 at 10° from [01−1], with a harmonic mean of 3.77. Their density-of-states mass, with all bands and valleys, is 5.20 mₑ. At the edge's own wavevector, the next band lies 0.31 eV lower. Among the states within 0.1 eV of the edge, that vertical distance falls to about 0.23 eV.", "With spin–orbit coupling the conduction bottom is at a point near k = (0.33, −0.33, 0), so the electrons' masses may differ from these."], "on_the_method": {"known_error": "We have no test on crystals of molecules or on bands as narrow as its electrons' and holes', whose masses depend strongly on the functional, and whose real carriers often hop as small polarons."}}, "run_times": {"this_property": ["r²SCAN+rVV10 single point with band energies, 5 runs (59 atoms, 16 k-points): from 14 s (bands at 1 k-point) to 2.7 min (bands at 320 k-points) on 16 vCPUs, summing to 6.0 min.", "BoltzTraP2, band interpolation and Boltzmann transport (59 atoms, 6 bands, 201 irreducible k-points): 3 s on 4 vCPUs (AMD EPYC).", "Together these used 96 vCPU-minutes."]}}